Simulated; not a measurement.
{"formula": "CuGaO2", "space_group": "R-3m", "property": "the electronic and static permittivities, Born charges and optical vibrations at Γ", "method": {"name": "the dielectric response, starting from the crystal as relaxed in B3LYP", "program": "our DFT code", "run_in": "B3LYP", "as_run": ["Our DFT code calculated the response to a field and the vibrations at Γ by perturbation theory in B3LYP, for the relaxed crystal."], "by_quantity": ["birefringence: B3LYP, of the electrons alone, at long wavelengths; in size", "refractive index: B3LYP, of the electrons alone, at long wavelengths"], "in_general": "Perturbation theory gives the electronic permittivity and, except in most magnets, the Born charges. Where it can't take the ground state's functional, another stands in. Harmonic vibrations give the ions' part. Against measurements, r²SCAN's electronic permittivity was typically 5% off (HSE06's 2%), at worst 31% high or 66% low, and the top frequency 3%. Across 120 crystals, r²SCAN's static permittivity was typically 4% off below 20, and 21% above. Our DFT code gives the electrons' response and force constants. A repeat uses VASP. Our own scripts take slopes where runs give only forces or Berry phases, impose symmetry and sum rules, find the modes, and apply Gonze and Lee's formulas."}, "notes": ["Our DFT code calculated the response to a field and the vibrations at Γ by perturbation theory in B3LYP, for the relaxed crystal."], "values": {"electronic_permittivity": 4.67, "static_permittivity": 9.6, "refractive_index": 2.161, "birefringence": 0.203, "lowest_optical_vibration_at_Γ_in_cm⁻¹": 131, "highest_vibration_at_Γ_without_the_longitudinal_shift_in_cm⁻¹": 709, "highest_vibration_at_Γ_with_the_longitudinal_shift_in_cm⁻¹": 740}, "structure": {"cell": {"a": 3.017, "c": 17.242}, "sites": [["Cu", "3a", 0, 0, 0], ["Ga", "3b", 0, 0, 0.5], ["O", "6c", 0, 0, 0.1084]], "relaxed_in": "B3LYP", "starting_structure": "a calculated one from the Materials Project"}, "notes_on_the_results": {"notes": ["Electronic permittivity ε∞, with the ions held: 4.96 in the plane of a and b and 4.09 along c, with a mean of 4.67. Well below the gap and above the vibrations, the mean gives a refractive index of 2.161, and the birefringence is 0.203, with the lower index for a field along c.", "Born charges in e, as means over directions: Cu +0.94 (principal values +0.62, +0.62 and +1.59), Ga +3.23 (principal values +2.72, +3.49 and +3.49), O −2.09.", "Static permittivity, with the ions free and the cell held: 11.1 in the plane of a and b and 6.46 along c, with a mean of 9.56. Of the 4.89 that the ions add to the mean, 3.97 comes from the vibration at 359 cm⁻¹ (kinetic energy 77% O and 21% Ga) and 0.71 from that at 599 cm⁻¹ (80% O and 14% Cu). The lowest vibration that adds 0.1 or more is at 131 cm⁻¹ (59% Cu and 37% Ga), and adds 0.13. The polar vibrations' mean frequency, weighted by what each adds and taken over inverse squares, is 345 cm⁻¹.", "Optical vibrations at Γ, without the longitudinal shift, in cm⁻¹: 131* (×2), 340*, 353 (×2), 359* (×2), 599*, 709. Those marked * are infrared-active. The lowest one's kinetic energy is 59% Cu and 37% Ga, and the highest one's 100% O. With the field that a long polar wave brings, the highest frequency in any direction is 740 cm⁻¹, and that vibration's kinetic energy is 81% O."]}, "run_times": {"this_calculation": ["Our DFT code, B3LYP DFPT Γ-point phonons with their ground state (4 atoms, 432 k-points): 5.0 min on 16 vCPUs (AMD EPYC).", "Our DFT code, B3LYP single point (4 atoms, 100 k-points): 4 s on 16 vCPUs (AMD EPYC).", "Our DFT code, B3LYP DFPT permittivity and Born charges with their ground state, 2 runs (4 atoms): 27 s (100 k-points) and 88 s (400 k-points) on 16 vCPUs (AMD EPYC).", "Together these used 1.8 vCPU-hours."]}}